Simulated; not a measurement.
{"formula": "BaAgBiTe3", "space_group": "P2_1/m", "property": "refractive index and optical absorption", "method": {"name": "r²SCAN with spin–orbit coupling, by independent particles, with the shift that would give HSE06's gap without the coupling, and without excitons, local fields or phonons", "program": "dft", "known_error": "In our tests it missed 15 measured gaps of compounds of Tl, Pb or Bi by 0.4 eV on average, mostly too low, and eight refractive indices were 4% too high."}, "notes": ["Each transition is smeared by 0.1 eV, which limits how well an onset is placed.", "The remaining notes are on the crystal's structure and ground state.", "The ground state's two gaps alone don't show whether spin–orbit coupling has inverted the bands.", "r²SCAN+rVV10 puts Cu's and Ag's filled d levels too high, so such a compound's gap is typically 0.6 to 1.1 eV too narrow, and can close.", "With spin–orbit coupling a gap in r²SCAN+rVV10 is usually too narrow, unless the bands are inverted, so it needn't be nearer the real one than the gap without."], "structure": {"cell": {"a": 9.26, "b": 4.551, "c": 10.009, "beta": 103.71}, "sites": [["Ag", "2e", 0.073, 0.25, 0.0804], ["Ba", "2e", 0.1878, 0.25, 0.7546], ["Bi", "2e", 0.6715, 0.25, 0.6504], ["Te", "2e", 0.1045, 0.25, 0.3783], ["Te", "2e", 0.559, 0.25, 0.3337], ["Te", "2e", 0.7554, 0.25, 0.9745]], "relaxed_in": "r²SCAN+rVV10", "starting_structure": "a calculated one from the Alexandria database"}, "values": {"refractive_index_at_long_wavelengths": 3.56, "electronic_permittivity": 12.7, "refractive_index_at_589_nm": 4.07, "refractive_index_at_589_nm_by_polarisation": {"along b": 3.93, "nearly perpendicular to the bc plane": 3.87, "at 9° from c": 4.39}, "birefringence_at_long_wavelengths": 0.304, "birefringence_at_589_nm": 0.517, "abbe_number": null, "onset_of_direct_absorption_at_1_per_μm_eV": 1.03, "onset_above_band_gap_eV": 0.42, "onset_of_direct_absorption_at_10_per_μm_eV": 1.52, "direct_absorption_at_589_nm_per_μm": 25, "efficiency_of_an_ideal_solar_cell_0.5_μm_thick_by_direct_absorption_percent": 15.8}, "ground_state": {"method": "r²SCAN+rVV10", "program": "dft", "energy_above_hull_meV_per_atom": 4, "magnetic_order": "none"}, "notes_on_the_results": {"notes": ["Every transition is moved up by 0.31 eV, which without the coupling would make the least direct gap 1.39 eV, as in HSE06. The coupling narrows r²SCAN's least direct gap by 0.69 eV, to 0.39 eV, which the shift makes 0.70 eV. It narrows r²SCAN's band gap by 0.68 eV, and the same change turns the 1.29 eV in HSE06 into 0.61 eV.", "Direct absorption that is under 1 per μm, but can still matter in a thick piece, begins at the least direct gap of 0.70 eV.", "Some polarisation reaches 1 per μm at 1.00 eV, and at 1.12 eV all of them do, a spread of 0.13 eV. The first polarisation lies along b and the last at 32° from a, 90° apart.", "Up to 8 eV, the mean ε₂, smoothed by 0.1 eV, has peaks of 13 at 2.5 eV and 15 at 3.8 eV.", "Light of 589 nm lies above the direct gap, so the index there is the real part of a complex one, which we haven't tested and which can change fast with the wavelength. The mean index doesn't rise from 656 nm to 486, where it is 4.18 and 3.68, so it has no Abbe number.", "Sunlight (AM1.5G) offers 61.8 mA/cm² above the band gap of 0.61 eV, of which a film 500 nm thick on a mirror, with no reflection at its front, absorbs 51.1 by direct transitions. With only the radiative loss of a perfect absorber with that gap, a film's efficiency would be 15.8%.", "Without the coupling, by the same functional and shift, absorption would reach 1 per μm at 1.88 eV, which is 0.59 eV above its band gap of 1.29 eV; the spread between polarisations would be 0.22 eV; at 589 nm the absorption would be 3.5 per μm and the index 4.31; a film's efficiency would be 18.5%."]}, "run_times": {"this_property": ["r²SCAN single point, 2 runs (12 atoms): 13 s (30 k-points) and 23 s (100 k-points) on 4 vCPUs (AMD EPYC).", "r²SCAN single point with band energies (12 atoms, 30 k-points, bands at 69 k-points): 17 s on 16 vCPUs (AMD EPYC).", "r²SCAN single point with band energies, 3 runs (12 atoms, 30 k-points): from 16 s (bands at 11 k-points) to 16 s (bands at 10 k-points) on 4 vCPUs (AMD EPYC), summing to 48 s.", "HSE06 single point with band energies (12 atoms, 48 k-points, bands at 3 k-points): 37 s on 32 vCPUs (AMD EPYC).", "r²SCAN+SOC single point with band energies (12 atoms, 30 k-points, with a search for the band edges over many further k-points): 20 s on 16 vCPUs (AMD EPYC).", "r²SCAN+SOC ground state and band symmetries (12 atoms, 48 k-points): 2.8 min on 16 vCPUs (AMD EPYC).", "r²SCAN+SOC single point with independent-particle optics (12 atoms, 72 k-points, 576-point k-mesh for the optics, 346 bands): 11 min on 16 vCPUs (AMD EPYC).", "r²SCAN single point with independent-particle optics (12 atoms, 72 k-points, 576-point k-mesh for the optics, 173 bands): 58 s on 16 vCPUs (AMD EPYC).", "r²SCAN single point with independent-particle optics (12 atoms, 36 k-points, 18-point k-mesh for the optics, 173 bands, k·p interpolation between the k-points): 96 s on 4 vCPUs (AMD EPYC).", "Together these used 4.5 vCPU-hours."]}}